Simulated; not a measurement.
{"material": "amorphous Al₀.₆Si₀.₄O₁.₇ on InGaP₂", "family": "amorphous insulators on silicon, germanium and other cubic channels", "design": {"channel": "InGaP2", "host": "Al", "guest": "Si", "share": 0.4, "nitrogen": 0}, "what": "one periodic stack of amorphous Al₀.₆Si₀.₄O₁.₇ and InGaP₂(001), with two interfaces", "formula": "Al34Ga24In24O109P40Si23", "method": "A stack is periodic, with two abrupt interfaces on InGaP₂(001), and has no native oxide, interlayer, hydrogen or fixed charge. Both of the channel's faces end in Ga and In. The insulator has just enough extra anions to take the electrons of the faces' cut bonds. The channel is an unstrained, ordered cell of eight atoms, and not a random alloy. The insulator was melted and quenched between the faces by the learned potential PET-MAD, with every mass set to 25 u, under restraints that keep the channel whole, its back bonds free of anions, the anions apart and the film unpolarised. Then r²SCAN relaxed it for up to about eight steps at one k-point, with the channel's inner planes held, and lined up the two sides by the potentials at their atoms. The insulator's edges are medians over 6 cells of the glass alone, which PET-MAD quenched and r²SCAN relaxed. They are from PBE0 with 1/ε∞ of exact exchange, in one snapshot of PET-MAD's zero-point and 300 K vibrations. The channel's edges are HSE06's at r²SCAN's lattice, with the valence edge raised as spin–orbit coupling raises r²SCAN's. The code is our DFT code, but for the channel's lattice and spin–orbit shift and the glass's ε∞, which are VASP's.", "check_against_measurements": {"summary": "This method failed its check, against internal photoemission from one group on 12 channels and photoemission from seven groups on silicon. Between channels, a change in the insulator's conduction edge over the channel's valence edge was 0.68 eV off (root mean square), where 0.5 was allowed and predicting no change gives 0.70. A change of insulator was 0.69 eV off for electrons, against 0.64, and 0.87 for holes, against 0.92. Without silica, both were about twice as far off as predicting no change. Against internal photoemission, the conduction edges of insulators other than silica lay 0.5 eV too low on silicon, on average, and 0.5 eV too high on germanium. Barriers for holes were 0.7 eV too high on average, and Al₂O₃'s and HfO₂'s on silicon 0.9 to 2.3 eV too high. Nine of the alloy channels weren't compared, SiGe among them. The channel's gap, which the barrier for electrons subtracts, is unchecked, as are the density, the permittivity and the bonds.", "properties": {}}, "caveats": ["The potential feels no long-range field, and it sets where the ions near the interface end up, and so the interface's dipole. Melting eight pairs again in r²SCAN moved their mean barriers by up to 0.7 eV, and the standard errors leave that out.", "A stack has a gap if r²SCAN gives it over 0.3 eV at its one k-point. The others are averaged in, and the mean is unsound if they are the majority.", "By our own rule, a cell is partly crystallised if its cations' strongest Bragg peak is over half a perfect crystal's. Glassy ones have 0.15 to 0.4 of it, and some lie between.", "The hybrid's gaps of these glasses can miss those of real films by about 2 eV either way. Silica's is 9.9 eV against a measured 8.9 (Afanas'ev and Stesmans, 2000)."], "this_stack": {"electron_barrier_ev": 3.462, "hole_barrier_ev": 2.936, "r2scan_gap_at_one_k_point_ev": 2.072}, "mean_of_all_stacks": {"electron_barrier_ev": 2.999, "hole_barrier_ev": 3.4, "percent_with_a_gap": 100.0}, "partly_crystallised": false, "strongest_bragg_peak_of_the_cations": 0.273, "mean_atom_of_the_channel_faces": {"bonds_to_insulator_anions": 2.125, "bonds_to_insulator_cations": 0.562, "bonds_along_the_face": 0.0, "share_with_under_four_bonds": 0.062}, "largest_force_left_ev_angstrom": 0.05, "quench_ps": 13.8, "structure_from_learned_potential": {"lattice_angstrom": [[11.355, 0.0, 0.0], [0.0, 11.355, 0.0], [0.0, 0.0, 34.071]], "sites_fractional": [["Ga", 0.9682, 0.9896, 0.4112], ["In", 0.2886, 0.2788, 0.4122], ["Ga", 0.0262, 0.5057, 0.4177], ["In", 0.2051, 0.7521, 0.4318], ["Ga", 0.5148, 0.9879, 0.4132], ["In", 0.7766, 0.2935, 0.4222], ["Ga", 0.5101, 0.5395, 0.412], ["In", 0.7669, 0.7331, 0.4157], ["P", 0.1244, 0.3728, 0.3748], ["P", 0.4038, 0.1282, 0.3752], ["P", 0.1127, 0.8801, 0.3776], ["P", 0.3711, 0.6531, 0.3786], ["P", 0.6248, 0.3926, 0.3769], ["P", 0.8696, 0.1384, 0.3745], ["P", 0.6275, 0.8625, 0.3736], ["P", 0.9008, 0.6171, 0.3742], ["Ga", 0.0007, 0.2495, 0.3338], ["In", 0.2549, 0.0041, 0.3354], ["Ga", 0.0049, 0.7532, 0.3336], ["In", 0.257, 0.5098, 0.3348], ["Ga", 0.5105, 0.2582, 0.3339], ["In", 0.7473, 0.0017, 0.3327], ["Ga", 0.4982, 0.7517, 0.3339], ["In", 0.7563, 0.5049, 0.3319], ["P", 0.1144, 0.125, 0.2916], ["P", 0.3856, 0.375, 0.2916], ["P", 0.1144, 0.625, 0.2916], ["P", 0.3856, 0.875, 0.2916], ["P", 0.6144, 0.125, 0.2916], ["P", 0.8856, 0.375, 0.2916], ["P", 0.6144, 0.625, 0.2916], ["P", 0.8856, 0.875, 0.2916], ["Ga", 0.0, 0.0, 0.2499], ["In", 0.25, 0.25, 0.2499], ["Ga", 0.0, 0.5, 0.2499], ["In", 0.25, 0.75, 0.2499], ["Ga", 0.5, 0.0, 0.2499], ["In", 0.75, 0.25, 0.2499], ["Ga", 0.5, 0.5, 0.2499], ["In", 0.75, 0.75, 0.2499], ["P", 0.1144, 0.375, 0.2083], ["P", 0.3856, 0.125, 0.2083], ["P", 0.1144, 0.875, 0.2083], ["P", 0.3856, 0.625, 0.2083], ["P", 0.6144, 0.375, 0.2083], ["P", 0.8856, 0.125, 0.2083], ["P", 0.6144, 0.875, 0.2083], ["P", 0.8856, 0.625, 0.2083], ["Ga", 0.0, 0.25, 0.1666], ["In", 0.25, 0.0, 0.1666], ["Ga", 0.0, 0.75, 0.1666], ["In", 0.25, 0.5, 0.1666], ["Ga", 0.5, 0.25, 0.1666], ["In", 0.75, 0.0, 0.1666], ["Ga", 0.5, 0.75, 0.1666], ["In", 0.75, 0.5, 0.1666], ["P", 0.1144, 0.125, 0.125], ["P", 0.3856, 0.375, 0.125], ["P", 0.1144, 0.625, 0.125], ["P", 0.3856, 0.875, 0.125], ["P", 0.6144, 0.125, 0.125], ["P", 0.8856, 0.375, 0.125], ["P", 0.6144, 0.625, 0.125], ["P", 0.8856, 0.875, 0.125], ["Ga", 0.0007, 0.9991, 0.0845], ["In", 0.2564, 0.2433, 0.0834], ["Ga", 0.0065, 0.4966, 0.0848], ["In", 0.2527, 0.7503, 0.0831], ["Ga", 0.4953, 0.0034, 0.0831], ["In", 0.7518, 0.2458, 0.0834], ["Ga", 0.5064, 0.4937, 0.0855], ["In", 0.7562, 0.7473, 0.0825], ["P", 0.122, 0.3717, 0.0439], ["P", 0.3802, 0.1212, 0.0357], ["P", 0.1174, 0.8794, 0.042], ["P", 0.3892, 0.6138, 0.045], ["P", 0.6143, 0.3709, 0.0423], ["P", 0.8917, 0.1236, 0.0423], ["P", 0.6155, 0.8848, 0.0436], ["P", 0.8987, 0.6183, 0.0433], ["Ga", 0.0038, 0.2566, 0.0024], ["In", 0.209, 0.0281, 0.9962], ["Ga", 0.0301, 0.7296, 0.0037], ["In", 0.2578, 0.4882, 0.0018], ["Ga", 0.4946, 0.259, 0.998], ["In", 0.7698, 0.9857, 0.0023], ["Ga", 0.5413, 0.7123, 0.0166], ["In", 0.7739, 0.4764, 0.0063], ["O", 0.8708, 0.6578, 0.565], ["Al", 0.9186, 0.45, 0.844], ["Si", 0.3964, 0.5362, 0.6889], ["O", 0.4578, 0.2054, 0.8689], ["O", 0.2362, 0.1784, 0.898], ["O", 0.9395, 0.8835, 0.9035], ["Al", 0.1716, 0.3693, 0.5495], ["O", 0.6238, 0.2652, 0.6319], ["O", 0.6276, 0.6224, 0.5265], ["O", 0.3675, 0.0144, 0.683], ["O", 0.6479, 0.839, 0.8688], ["O", 0.7154, 0.3797, 0.7043], ["O", 0.2724, 0.5336, 0.7111], ["Al", 0.6842, 0.9405, 0.6041], ["Al", 0.7173, 0.8748, 0.8235], ["Si", 0.234, 0.9714, 0.6933], ["Al", 0.4688, 0.6236, 0.5302], ["Al", 0.7374, 0.225, 0.7152], ["O", 0.6255, 0.101, 0.518], ["Al", 0.4063, 0.7181, 0.6208], ["Al", 0.5132, 0.0498, 0.6929], ["O", 0.1158, 0.9418, 0.8655], ["O", 0.3888, 0.0263, 0.518], ["Si", 0.3158, 0.1915, 0.8586], ["O", 0.3714, 0.5755, 0.644], ["O", 0.6826, 0.882, 0.4921], ["Al", 0.508, 0.0374, 0.5531], ["Si", 0.6172, 0.8628, 0.7472], ["O", 0.0226, 0.7454, 0.9462], ["Si", 0.9829, 0.6384, 0.7629], ["O", 0.1912, 0.7243, 0.8982], ["O", 0.0114, 0.1044, 0.446], ["O", 0.215, 0.8489, 0.4909], ["O", 0.5076, 0.5569, 0.9579], ["Al", 0.5179, 0.9263, 0.8737], ["O", 0.2684, 0.3036, 0.8338], ["Si", 0.5455, 0.2841, 0.5897], ["O", 0.5403, 0.7541, 0.6427], ["O", 0.7526, 0.0291, 0.9451], ["O", 0.7958, 0.7034, 0.4861], ["O", 0.3091, 0.0788, 0.8312], ["O", 0.4158, 0.6342, 0.5772], ["O", 0.0278, 0.5172, 0.9225], ["Si", 0.9169, 0.7847, 0.5785], ["O", 0.4809, 0.1619, 0.5804], ["Al", 0.8489, 0.2065, 0.8824], ["O", 0.1142, 0.2045, 0.7832], ["Al", 0.8982, 0.9197, 0.7748], ["O", 0.0619, 0.0537, 0.5172], ["O", 0.7987, 0.1669, 0.6728], ["O", 0.2817, 0.5184, 0.9386], ["O", 0.2231, 0.8549, 0.7217], ["Si", 0.6929, 0.0228, 0.4834], ["Si", 0.1531, 0.326, 0.8062], ["O", 0.1356, 0.6404, 0.7612], ["Al", 0.3554, 0.4988, 0.5975], ["Al", 0.16, 0.8142, 0.7666], ["Si", 0.4176, 0.4668, 0.9369], ["O", 0.1839, 0.9237, 0.5716], ["Al", 0.1445, 0.6079, 0.9331], ["O", 0.1564, 0.9507, 0.6527], ["O", 0.9618, 0.8433, 0.532], ["O", 0.4707, 0.4394, 0.8934], ["O", 0.8899, 0.8689, 0.4403], ["Si", 0.633, 0.0938, 0.9318], ["O", 0.68, 0.5673, 0.7604], ["O", 0.5958, 0.1831, 0.9663], ["O", 0.9044, 0.3554, 0.9768], ["O", 0.933, 0.5763, 0.8018], ["Al", 0.2392, 0.9464, 0.8309], ["O", 0.1715, 0.0803, 0.7183], ["Al", 0.7611, 0.5312, 0.7166], ["O", 0.5514, 0.7754, 0.7777], ["Al", 0.2988, 0.7397, 0.8585], ["O", 0.2733, 0.783, 0.6235], ["Si", 0.1004, 0.0812, 0.7593], ["Si", 0.5823, 0.1628, 0.8514], ["O", 0.1129, 0.6057, 0.4465], ["O", 0.1577, 0.9704, 0.9401], ["O", 0.6912, 0.2888, 0.4754], ["O", 0.1545, 0.6341, 0.9866], ["O", 0.8753, 0.8469, 0.9838], ["Al", 0.8556, 0.8501, 0.4912], ["O", 0.8372, 0.0286, 0.4931], ["O", 0.696, 0.594, 0.6748], ["O", 0.4731, 0.2634, 0.504], ["O", 0.8026, 0.4002, 0.8093], ["O", 0.7547, 0.7224, 0.8212], ["Al", 0.3693, 0.8858, 0.4909], ["O", 0.5841, 0.0256, 0.8378], ["O", 0.4161, 0.4181, 0.4332], ["O", 0.8825, 0.3516, 0.8899], ["Al", 0.9007, 0.4403, 0.9313], ["O", 0.2166, 0.4637, 0.5842], ["O", 0.4649, 0.762, 0.5028], ["O", 0.5304, 0.0076, 0.9175], ["O", 0.3971, 0.3577, 0.9692], ["O", 0.8122, 0.5562, 0.8623], ["Si", 0.9647, 0.1123, 0.4904], ["Al", 0.6211, 0.7302, 0.4875], ["Si", 0.7059, 0.1361, 0.6394], ["O", 0.9178, 0.2402, 0.503], ["O", 0.1027, 0.1687, 0.9706], ["O", 0.4035, 0.917, 0.4427], ["O", 0.5643, 0.9157, 0.5742], ["O", 0.3723, 0.8757, 0.8655], ["O", 0.5499, 0.9793, 0.736], ["Al", 0.7572, 0.5646, 0.8085], ["O", 0.608, 0.6483, 0.4417], ["Al", 0.1127, 0.913, 0.5275], ["O", 0.8708, 0.9357, 0.8274], ["Al", 0.1068, 0.8521, 0.9106], ["Al", 0.1165, 0.1158, 0.9204], ["O", 0.5768, 0.5481, 0.8235], ["O", 0.3891, 0.623, 0.8608], ["Si", 0.5085, 0.5533, 0.8656], ["O", 0.6404, 0.0597, 0.4419], ["Si", 0.1617, 0.8643, 0.6141], ["O", 0.9879, 0.7889, 0.7661], ["Al", 0.9648, 0.9834, 0.8643], ["O", 0.2818, 0.2681, 0.4728], ["O", 0.7618, 0.4986, 0.9464], ["O", 0.7849, 0.2109, 0.7612], ["Si", 0.2509, 0.5432, 0.758], ["Al", 0.582, 0.336, 0.6797], ["O", 0.2323, 0.7915, 0.8144], ["O", 0.3747, 0.584, 0.7765], ["Al", 0.6524, 0.6079, 0.9435], ["O", 0.0673, 0.4072, 0.5154], ["O", 0.4573, 0.4102, 0.6885], ["O", 0.7397, 0.9044, 0.7712], ["O", 0.2468, 0.2401, 0.5483], ["O", 0.3953, 0.5037, 0.5114], ["O", 0.8379, 0.4602, 0.5165], ["O", 0.5805, 0.1953, 0.7031], ["Al", 0.3915, 0.3844, 0.4819], ["O", 0.6182, 0.0226, 0.6517], ["O", 0.4902, 0.6336, 0.7079], ["Si", 0.7686, 0.2617, 0.8038], ["O", 0.9651, 0.0391, 0.7542], ["O", 0.6314, 0.2516, 0.819], ["O", 0.8079, 0.8556, 0.5967], ["O", 0.6708, 0.6663, 0.9921], ["O", 0.9061, 0.5871, 0.727], ["O", 0.6397, 0.3096, 0.554], ["O", 0.7437, 0.087, 0.5977], ["O", 0.6057, 0.6235, 0.8934], ["O", 0.1506, 0.9694, 0.7865], ["O", 0.7819, 0.7237, 0.9227], ["Al", 0.7342, 0.6932, 0.8724], ["Al", 0.3312, 0.177, 0.5134], ["Si", 0.6155, 0.2512, 0.5116], ["O", 0.928, 0.4017, 0.4481], ["Si", 0.9393, 0.3825, 0.4974], ["Si", 0.8879, 0.8026, 0.939], ["O", 0.4644, 0.3925, 0.599], ["O", 0.0334, 0.7944, 0.6061], ["O", 0.6598, 0.795, 0.708], ["O", 0.6826, 0.1706, 0.8912], ["Al", 0.5289, 0.6196, 0.7756], ["O", 0.8457, 0.1808, 0.833], ["Al", 0.7871, 0.5983, 0.5275], ["O", 0.0486, 0.3774, 0.8325], ["O", 0.9728, 0.1142, 0.8949], ["O", 0.1954, 0.4233, 0.7742], ["Si", 0.6, 0.695, 0.6807]]}, "structure_after_r2scan": {"lattice_angstrom": [[11.355, 0.0, 0.0], [0.0, 11.355, 0.0], [0.0, 0.0, 34.071]], "sites_fractional": [["Ga", 0.962, 0.9882, 0.4104], ["In", 0.2831, 0.2753, 0.4108], ["Ga", 0.0225, 0.5027, 0.4163], ["In", 0.2046, 0.7517, 0.4299], ["Ga", 0.5043, 0.9823, 0.4121], ["In", 0.7718, 0.2884, 0.4216], ["Ga", 0.5045, 0.5361, 0.4107], ["In", 0.763, 0.7288, 0.4156], ["P", 0.1195, 0.3689, 0.3738], ["P", 0.4006, 0.1264, 0.3742], ["P", 0.1087, 0.8797, 0.3771], ["P", 0.367, 0.652, 0.3777], ["P", 0.6218, 0.3897, 0.3766], ["P", 0.8651, 0.1368, 0.3735], ["P", 0.6229, 0.8586, 0.3737], ["P", 0.8983, 0.6165, 0.3735], ["Ga", 0.9978, 0.2467, 0.3333], ["In", 0.2522, 0.0021, 0.3353], ["Ga", 0.0033, 0.7523, 0.3334], ["In", 0.2542, 0.5069, 0.3349], ["Ga", 0.5093, 0.257, 0.3336], ["In", 0.7434, 0.9977, 0.3328], ["Ga", 0.4958, 0.7488, 0.3333], ["In", 0.7541, 0.5027, 0.332], ["P", 0.1144, 0.125, 0.2916], ["P", 0.3856, 0.375, 0.2916], ["P", 0.1144, 0.625, 0.2916], ["P", 0.3856, 0.875, 0.2916], ["P", 0.6144, 0.125, 0.2916], ["P", 0.8856, 0.375, 0.2916], ["P", 0.6144, 0.625, 0.2916], ["P", 0.8856, 0.875, 0.2916], ["Ga", 0.0, 0.0, 0.2499], ["In", 0.25, 0.25, 0.2499], ["Ga", 0.0, 0.5, 0.2499], ["In", 0.25, 0.75, 0.2499], ["Ga", 0.5, 0.0, 0.2499], ["In", 0.75, 0.25, 0.2499], ["Ga", 0.5, 0.5, 0.2499], ["In", 0.75, 0.75, 0.2499], ["P", 0.1144, 0.375, 0.2083], ["P", 0.3856, 0.125, 0.2083], ["P", 0.1144, 0.875, 0.2083], ["P", 0.3856, 0.625, 0.2083], ["P", 0.6144, 0.375, 0.2083], ["P", 0.8856, 0.125, 0.2083], ["P", 0.6144, 0.875, 0.2083], ["P", 0.8856, 0.625, 0.2083], ["Ga", 0.0, 0.25, 0.1666], ["In", 0.25, 0.0, 0.1666], ["Ga", 0.0, 0.75, 0.1666], ["In", 0.25, 0.5, 0.1666], ["Ga", 0.5, 0.25, 0.1666], ["In", 0.75, 0.0, 0.1666], ["Ga", 0.5, 0.75, 0.1666], ["In", 0.75, 0.5, 0.1666], ["P", 0.1144, 0.125, 0.125], ["P", 0.3856, 0.375, 0.125], ["P", 0.1144, 0.625, 0.125], ["P", 0.3856, 0.875, 0.125], ["P", 0.6144, 0.125, 0.125], ["P", 0.8856, 0.375, 0.125], ["P", 0.6144, 0.625, 0.125], ["P", 0.8856, 0.875, 0.125], ["Ga", 0.9991, 0.9991, 0.0838], ["In", 0.2545, 0.244, 0.0828], ["Ga", 0.0046, 0.497, 0.0844], ["In", 0.251, 0.7516, 0.0829], ["Ga", 0.4934, 0.0036, 0.0825], ["In", 0.7502, 0.2468, 0.0831], ["Ga", 0.5046, 0.4942, 0.0851], ["In", 0.7539, 0.7493, 0.082], ["P", 0.1172, 0.3702, 0.0431], ["P", 0.3736, 0.1178, 0.0349], ["P", 0.1126, 0.8764, 0.0407], ["P", 0.3844, 0.6121, 0.0445], ["P", 0.6091, 0.3681, 0.0416], ["P", 0.8876, 0.1222, 0.0413], ["P", 0.612, 0.8844, 0.0422], ["P", 0.8937, 0.6167, 0.0426], ["Ga", 0.998, 0.2552, 0.0011], ["In", 0.1997, 0.0262, 0.994], ["Ga", 0.0264, 0.7241, 0.0029], ["In", 0.2537, 0.4865, 0.0008], ["Ga", 0.4862, 0.2566, 0.9976], ["In", 0.7624, 0.9896, 0.9997], ["Ga", 0.536, 0.7112, 0.0156], ["In", 0.7667, 0.4757, 0.005], ["O", 0.859, 0.6521, 0.5628], ["Al", 0.9012, 0.4397, 0.842], ["Si", 0.3789, 0.5278, 0.6865], ["O", 0.4394, 0.1953, 0.8656], ["O", 0.2187, 0.1671, 0.8944], ["O", 0.9241, 0.8719, 0.902], ["Al", 0.1593, 0.3675, 0.5474], ["O", 0.602, 0.254, 0.6305], ["O", 0.6175, 0.6212, 0.5245], ["O", 0.3493, 0.004, 0.6821], ["O", 0.6333, 0.8295, 0.8683], ["O", 0.6967, 0.3693, 0.7021], ["O", 0.2543, 0.5252, 0.7085], ["Al", 0.6631, 0.928, 0.6033], ["Al", 0.7014, 0.8651, 0.8229], ["Si", 0.2161, 0.9609, 0.6927], ["Al", 0.4592, 0.6225, 0.5286], ["Al", 0.7217, 0.2152, 0.7131], ["O", 0.6129, 0.0943, 0.5168], ["Al", 0.3924, 0.7133, 0.6194], ["Al", 0.4947, 0.0383, 0.6925], ["O", 0.0999, 0.9318, 0.8641], ["O", 0.3776, 0.024, 0.5155], ["Si", 0.298, 0.1804, 0.8551], ["O", 0.3567, 0.5699, 0.6417], ["O", 0.6738, 0.8784, 0.4901], ["Al", 0.4942, 0.0313, 0.5517], ["Si", 0.5978, 0.8511, 0.7466], ["O", 0.0083, 0.7399, 0.9464], ["Si", 0.9648, 0.627, 0.7608], ["O", 0.1765, 0.7168, 0.8972], ["O", 0.0028, 0.1043, 0.4451], ["O", 0.2035, 0.8465, 0.4897], ["O", 0.4914, 0.5561, 0.9556], ["Al", 0.5032, 0.9168, 0.873], ["O", 0.2508, 0.2926, 0.8303], ["Si", 0.5309, 0.2784, 0.5876], ["O", 0.5269, 0.7481, 0.6412], ["O", 0.7426, 0.0342, 0.9424], ["O", 0.787, 0.7005, 0.4838], ["O", 0.2923, 0.0678, 0.8274], ["O", 0.4044, 0.632, 0.5753], ["O", 0.0126, 0.5125, 0.921], ["Si", 0.9021, 0.7796, 0.5769], ["O", 0.4627, 0.1589, 0.5766], ["Al", 0.8323, 0.1972, 0.8809], ["O", 0.0928, 0.1931, 0.7813], ["Al", 0.8797, 0.9078, 0.7735], ["O", 0.0491, 0.0473, 0.516], ["O", 0.7794, 0.1552, 0.6705], ["O", 0.2674, 0.5088, 0.9362], ["O", 0.2051, 0.8439, 0.7208], ["Si", 0.6825, 0.0198, 0.4819], ["Si", 0.1342, 0.315, 0.8034], ["O", 0.1179, 0.6287, 0.7593], ["Al", 0.3438, 0.4961, 0.5951], ["Al", 0.1415, 0.8023, 0.7655], ["Si", 0.4043, 0.4614, 0.9355], ["O", 0.1698, 0.9188, 0.5709], ["Al", 0.1323, 0.5992, 0.9316], ["O", 0.1391, 0.9421, 0.6519], ["O", 0.9484, 0.8396, 0.531], ["O", 0.4574, 0.4301, 0.8922], ["O", 0.8841, 0.8665, 0.4391], ["Si", 0.6181, 0.0909, 0.9296], ["O", 0.6619, 0.5562, 0.7586], ["O", 0.5802, 0.1813, 0.9635], ["O", 0.8967, 0.3526, 0.9759], ["O", 0.9145, 0.5652, 0.7995], ["Al", 0.2214, 0.9362, 0.829], ["O", 0.1525, 0.0692, 0.7173], ["Al", 0.7431, 0.5204, 0.7147], ["O", 0.5303, 0.7624, 0.7761], ["Al", 0.2838, 0.7311, 0.8574], ["O", 0.2584, 0.7761, 0.6217], ["Si", 0.0792, 0.069, 0.7579], ["Si", 0.5645, 0.1527, 0.8486], ["O", 0.1157, 0.6019, 0.4428], ["O", 0.1412, 0.9637, 0.9388], ["O", 0.6838, 0.2778, 0.4742], ["O", 0.1488, 0.6299, 0.9845], ["O", 0.8557, 0.8438, 0.982], ["Al", 0.8458, 0.8479, 0.4898], ["O", 0.8264, 0.0274, 0.491], ["O", 0.679, 0.5852, 0.6731], ["O", 0.4649, 0.2607, 0.5024], ["O", 0.7838, 0.39, 0.8079], ["O", 0.7361, 0.7123, 0.8197], ["Al", 0.3573, 0.8832, 0.4894], ["O", 0.5682, 0.0143, 0.8363], ["O", 0.409, 0.4142, 0.4308], ["O", 0.8689, 0.342, 0.8884], ["Al", 0.8873, 0.4324, 0.9295], ["O", 0.2053, 0.4641, 0.581], ["O", 0.4544, 0.7597, 0.5005], ["O", 0.518, 0.9993, 0.9166], ["O", 0.3873, 0.3562, 0.9693], ["O", 0.797, 0.5464, 0.8605], ["Si", 0.9548, 0.1098, 0.4893], ["Al", 0.6105, 0.728, 0.4855], ["Si", 0.684, 0.1247, 0.6379], ["O", 0.9092, 0.2384, 0.5015], ["O", 0.0931, 0.1654, 0.9684], ["O", 0.3894, 0.9101, 0.4404], ["O", 0.5438, 0.9067, 0.5725], ["O", 0.3574, 0.867, 0.8642], ["O", 0.53, 0.9674, 0.7354], ["Al", 0.7395, 0.5545, 0.8068], ["O", 0.5997, 0.6469, 0.4396], ["Al", 0.1006, 0.9077, 0.5267], ["O", 0.8546, 0.9254, 0.8261], ["Al", 0.0912, 0.8439, 0.9096], ["Al", 0.1003, 0.1082, 0.9186], ["O", 0.5604, 0.5362, 0.8219], ["O", 0.3748, 0.6145, 0.8593], ["Si", 0.4939, 0.5439, 0.8643], ["O", 0.6292, 0.0545, 0.4405], ["Si", 0.1464, 0.8577, 0.6131], ["O", 0.9698, 0.777, 0.7644], ["Al", 0.9488, 0.9724, 0.8631], ["O", 0.2749, 0.2655, 0.4711], ["O", 0.7471, 0.4877, 0.9447], ["O", 0.7714, 0.2034, 0.7588], ["Si", 0.2327, 0.531, 0.7555], ["Al", 0.5623, 0.3242, 0.6789], ["O", 0.2161, 0.781, 0.8131], ["O", 0.3573, 0.5689, 0.7741], ["Al", 0.6395, 0.5992, 0.942], ["O", 0.0565, 0.4085, 0.5132], ["O", 0.4381, 0.4009, 0.6853], ["O", 0.7207, 0.8927, 0.7704], ["O", 0.2317, 0.2375, 0.5459], ["O", 0.3907, 0.5022, 0.5085], ["O", 0.8244, 0.4566, 0.5133], ["O", 0.5634, 0.1836, 0.7019], ["Al", 0.3847, 0.3816, 0.4799], ["O", 0.5975, 0.0106, 0.6507], ["O", 0.4723, 0.6245, 0.7055], ["Si", 0.7515, 0.2515, 0.8018], ["O", 0.9444, 0.0266, 0.7515], ["O", 0.6129, 0.2384, 0.8152], ["O", 0.7898, 0.8478, 0.5943], ["O", 0.6613, 0.6554, 0.9909], ["O", 0.8886, 0.5753, 0.7247], ["O", 0.6305, 0.3013, 0.5533], ["O", 0.7188, 0.0757, 0.5958], ["O", 0.5919, 0.6136, 0.8917], ["O", 0.1278, 0.9573, 0.7853], ["O", 0.7679, 0.7128, 0.9217], ["Al", 0.7202, 0.6828, 0.8711], ["Al", 0.3223, 0.1759, 0.5125], ["Si", 0.6064, 0.2447, 0.5107], ["O", 0.9208, 0.3992, 0.4462], ["Si", 0.9293, 0.3807, 0.4954], ["Si", 0.8726, 0.7939, 0.9384], ["O", 0.4525, 0.3899, 0.595], ["O", 0.0177, 0.7892, 0.6049], ["O", 0.6425, 0.7851, 0.7073], ["O", 0.6634, 0.1649, 0.8882], ["Al", 0.511, 0.6068, 0.7745], ["O", 0.828, 0.1717, 0.8315], ["Al", 0.7756, 0.5947, 0.5252], ["O", 0.0312, 0.3688, 0.8296], ["O", 0.9566, 0.1042, 0.893], ["O", 0.1765, 0.4096, 0.7702], ["Si", 0.5835, 0.6862, 0.6795]]}, "definitions": "The barrier for holes is the channel's valence edge less the insulator's, and that for electrons is the insulator's conduction edge less the channel's. By our own rule, the glass's valence edge passes over one filled level for every 20 anions, which in oxides usually puts it 0.2 to 0.7 eV under the highest, and with nitrogen can put it further. Its conduction edge passes over up to as many empty levels that are spread over fewer than ten atoms.", "run_times": ["r²SCAN and HSE06 on the channel's crystal in our DFT code (8 atoms): 85 s on 16 vCPUs (Intel Xeon).", "melt, quench and vibrations of the glass with PET-MAD, 6 runs (116 atoms): 2,317 to 2,415 s each on 4 vCPUs (AMD EPYC).", "r²SCAN relaxation of the glass in our DFT code, 6 runs (116 atoms): 118 to 211 s each on 16 vCPUs (AMD EPYC, Intel Xeon).", "levels of the glass in our DFT code, once with HSE06 and twice with dielectric-dependent PBE0, 6 runs (116 atoms): 167 to 314 s each on 16 vCPUs (AMD EPYC, Intel Xeon).", "melt and quench of the insulator on the channel with PET-MAD, 10 runs (254 atoms): 779 to 1,832 s each on 16 vCPUs (AMD EPYC, Intel Xeon).", "r²SCAN relaxation of the stack in our DFT code, 10 runs (254 atoms): 167 to 515 s each on 16 vCPUs (AMD EPYC, Intel Xeon)."]}